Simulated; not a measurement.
{"material": "amorphous Ge₉As₅Sb₅Se₈₁", "nominal_atomic_percent": {"As": 5.0, "Ge": 9.0, "Sb": 5.0, "Se": 81.0}, "how_its_cells_were_made": "A learned potential (a NEP) cooled 6 melts of about 100 atoms (starting temperature 1200 K) at 0.7 K/ps, under 0.3 GPa, and another, PET-MAD, annealed them. VASP, in r²SCAN+rVV10 without spin, then relaxed each glass's atoms and volume at 0 K. The melts were cooled under a load, which was chosen to bring six trial glasses near their measured densities. So fast a quench leaves more disorder than a real glass has, and the composition may really crystallise or unmix.", "cell": "Number 2 of 6. One cell's values scatter about the glass's.", "atoms_in_the_cell": {"As": 5, "Ge": 9, "Sb": 5, "Se": 81}, "structure": {"method": "A learned potential's quench, last relaxed in r²SCAN+rVV10 by our DFT code.", "cubic_cell_side_angstrom": 14.583, "positions_angstrom": {"As": [[9.96, 1.7, 9.62], [10.63, 4.56, 11.59], [0.42, 10.61, 14.35], [3.93, 1.04, 14.5], [1.84, 4.17, 11.13]], "Ge": [[2.63, 14.08, 11.48], [5.55, 6.41, 6.18], [6.85, 9.07, 12.97], [4.75, 6.55, 9.52], [1.64, 11.48, 9.24], [7.47, 9.11, 2.31], [9.61, 3.44, 3.87], [1.42, 12.29, 2.78], [7.13, 3.13, 5.54]], "Sb": [[11.94, 8.15, 13.97], [6.4, 12.62, 6.97], [1.44, 5.68, 3.93], [11.56, 0.4, 12.8], [1.91, 10.51, 5.88]], "Se": [[9.21, 4.17, 6.09], [0.45, 4.05, 2.19], [9.98, 11.55, 6.86], [11.89, 2.81, 3.54], [1.77, 1.43, 4.65], [6.94, 13.96, 1.19], [10.49, 0.59, 0.59], [3.83, 3.24, 9.97], [0.74, 13.62, 8.65], [3.52, 10.82, 7.92], [12.4, 5.38, 7.03], [0.65, 2.95, 7.9], [12.38, 1.77, 9.7], [3.63, 6.05, 7.51], [3.11, 8.56, 4.61], [12.47, 2.03, 5.67], [12.57, 5.98, 4.78], [0.39, 8.01, 3.21], [2.38, 2.8, 2.83], [1.57, 2.78, 13.12], [5.83, 10.8, 2.64], [6.19, 13.26, 9.51], [7.5, 6.46, 7.52], [5.2, 0.22, 6.21], [2.99, 7.52, 10.82], [8.18, 10.83, 13.85], [2.5, 2.69, 6.5], [5.03, 8.39, 14.33], [7.32, 12.58, 3.02], [10.49, 11.25, 4.52], [12.01, 13.76, 1.69], [13.86, 11.69, 3.69], [0.73, 0.73, 12.34], [4.68, 14.26, 12.64], [0.16, 9.68, 8.78], [9.09, 7.46, 10.51], [9.37, 9.86, 1.07], [6.53, 7.23, 1.16], [7.46, 11.52, 10.38], [6.49, 8.1, 8.98], [2.22, 10.56, 1.4], [9.63, 4.04, 9.46], [9.25, 5.37, 2.5], [5.81, 2.52, 14.01], [3.78, 4.82, 0.82], [9.4, 1.57, 11.98], [12.72, 6.32, 1.14], [14.05, 13.07, 5.64], [8.83, 13.57, 6.77], [2.95, 5.83, 12.46], [7.88, 1.8, 3.7], [10.55, 8.94, 4.28], [5.43, 8.57, 5.18], [10.29, 12.9, 11.93], [5.69, 10.07, 11.14], [9.5, 4.44, 0.4], [11.9, 4.39, 0.11], [12.74, 3.31, 11.46], [11.85, 11.1, 11.95], [1.08, 14.03, 1.19], [6.37, 1.89, 7.42], [5.59, 4.66, 4.56], [13.86, 0.59, 2.14], [14.56, 5.22, 7.91], [8.02, 7.01, 12.58], [13.41, 8.22, 4.93], [12.79, 10.92, 8.26], [1.13, 8.41, 13.8], [2.79, 0.08, 9.17], [5.61, 4.6, 10.6], [13.95, 7.99, 12.31], [5.87, 3.68, 1.41], [12.07, 14.31, 5.88], [3.0, 12.5, 4.55], [3.38, 6.55, 2.31], [2.17, 11.73, 11.53], [11.33, 10.09, 9.92], [11.36, 6.78, 10.85], [8.24, 8.28, 4.39], [12.89, 10.05, 0.9], [4.73, 14.52, 1.86]]}}, "density": {"method": "The volume that VASP's r²SCAN+rVV10 gave after the learned potential's quench.", "known_error": "It was about 4% under the measured density in 32 chalcogenide glasses and films.", "g_per_cm3": 4.3}, "thermal_conductivity": {"method": "Calculated by the harmonic theory of Allen and Feldman, in r²SCAN+rVV10 without spin, by our plane-wave PAW DFT code. That relaxed the cell's atoms again at its volume, to 0.003 eV/Å, and found its force constants by perturbation theory, at 300 eV and Γ. They were interpolated to 4×4×4 wavevectors, with the long-ranged forces of the Born charges. A mode's diffusivity sums its couplings to the others by the heat flux, and we gave that sum's delta function a Gaussian's standard deviation of 0.36 meV, which is four spacings of the lower half of the modes. The modes have Bose–Einstein statistics, and the structure is frozen at every temperature. Anharmonicity, the long free paths of sound waves, any electrons' heat and a film's interfaces are left out.", "known_error": "It usually reads low, and it failed its check on changes. For about 35 chalcogenide glasses and films at room temperature, it gave a median of about 0.75 of the measured value, and 0.6 to 1.15 for eight in ten. Most bulk selenides read about 0.7, as did Ge₂Sb₂Te₅, the best-measured film, while one laboratory's films and two Te-rich glasses mostly read high. It followed the changes among bulk Ge–Ga–Se glasses, but among like tellurides it did worse than assuming none. Other temperatures are unchecked, and many such glasses soften or crystallise below 600 K.", "cautions": ["Some of these results are doubtful; see the notes after them."], "at_300_k_w_per_m_k": 0.132, "along_x_y_and_z_at_300_k_w_per_m_k": [0.117, 0.139, 0.139], "by_temperature_w_per_m_k": {"100 K": 0.122, "150 K": 0.128, "200 K": 0.13, "250 K": 0.131, "300 K": 0.132, "400 K": 0.132, "500 K": 0.133, "600 K": 0.133}, "notes_on_the_results": {"cautions": ["In this cell, some interpolated modes away from Γ are imaginary, and are left out."]}}, "dielectric_response": {"method": "Perturbation theory in r²SCAN+rVV10 by our DFT code, on one shifted k-point, with the ions' part from the harmonic modes at Γ. One soft mode can dominate that part in a cell.", "known_error": "These weren't checked against measurements, and defect levels in a quenched cell's gap can inflate them. In 99 chalcogenide cells the electronic constant was a median 6% above that of a method in VASP, and the static one 9%. In this cell, the program warned that the k-points may be too few for this response.", "electronic_dielectric_constant": 7.28, "static_dielectric_constant": 10.5, "mean_born_charges_e": {"As": 1.49, "Ge": 2.45, "Sb": 2.33, "Se": -0.51}}, "run_times": ["r²SCAN+rVV10 relaxation, perturbation theory with a field and Allen–Feldman sums in our DFT code (100 atoms): 1,314 s on 16 vCPUs (Intel Xeon)."]}